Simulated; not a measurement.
{"formula": "MgBeSe2", "space_group": "Cm", "property": "spontaneous polarisation and its reversal", "method": {"name": "r²SCAN, by the Berry phase along a path from a relaxed non-polar structure, at 0 K", "program": "The DFT code, with our own scripts for that structure, the path, the branch and the barrier", "known_error": "The error of these figures isn't known, since our tests against measurement counted no such run."}, "notes": ["Of five far references that were found, DFT was given only the two that a learned potential, PET-OMat, chose after relaxing each itself. No value here is the potential's.", "References were sought only in the crystal's primitive cell. An antipolar order that needs a larger cell wasn't tried, and could lie far lower, even below the crystal.", "The search can miss a real ferroelectric, as in our tests it did NaNO₂, which reverses by turning its groups.", "The remaining notes are on the crystal's structure and ground state.", "The gap in r²SCAN is typically 20 to 30% too narrow, by our tests."], "caution": "Some of these results are doubtful; see the notes after them.", "structure": {"cell": {"a": 12.912, "b": 3.875, "c": 6.926, "beta": 99.02}, "sites": [["Mg", "2a", 0, 0, 0], ["Mg", "2a", 0.241, 0, 0.7266], ["Be", "2a", 0.4894, 0, 0.4793], ["Be", "2a", 0.748, 0, 0.2476], ["Se", "2a", 0.2002, 0, 0.0782], ["Se", "2a", 0.4404, 0, 0.7742], ["Se", "2a", 0.6658, 0, 0.5121], ["Se", "2a", 0.9247, 0, 0.323]], "relaxed_in": "r²SCAN", "starting_structure": "a calculated one from the Alexandria database"}, "values": {"spontaneous_polarisation_μC_per_cm2": null, "switching_barrier_upper_bound_meV_per_atom": null, "polar_well_depth_upper_bound_meV_per_atom": null, "ideal_switching_field_upper_bound_MV_per_cm": null}, "ground_state": {"method": "r²SCAN", "program": "dft", "energy_above_hull_meV_per_atom": 60, "magnetic_order": "none"}, "notes_on_the_results": {"notes": ["This run failed a check, so its figures are only in these notes, as calculated, and aren't given as values. The route that was found is so long and so high that it says little of the crystal's own polarisation.", "The polarisation came out as 71.9 μC/cm², along [1 0 −0.94]. The polarisation is the change from the reference, a non-polar structure halfway to the reversed crystal, on the one branch that the Berry phase follows over 11 points of a path from there to the crystal, which are interpolated and not relaxed. It is the charge that this route carries, and one that moves other atoms, or turns whole molecules, can give another size or the opposite sign.", "Relaxed with its symmetry held, the reference has space group Cmmm, and came out 39.8 meV per atom above the crystal.", "With its own axes and origin, it has a = 9.239 Å, b = 10.022 Å and c = 3.902 Å, with Mg at 4i (0, 0.1742, 0), Be at 4h (0.3382, 0, 0.5), Se at 4g (0.2079, 0, 0) and Se at 4j (0, 0.3321, 0.5).", "From the reference to the crystal, the crystal's sites move along the polarisation by Mg1 +0.71, Mg2 +1.21, Be1 +1.58, Be2 +0.30, Se1 +0.65, Se2 −0.39, Se3 −0.38 and Se4 +0.12 Å, measured from the mean of the Se atoms. The largest shift in any direction is 2.27 Å, of Be.", "Barrier to reversal: at most 490 meV per atom, at 38% of the way from the crystal to the reference. The points between the two are interpolated and not relaxed, so the hump may be far smaller or absent on a better path, and another route could be easier. Without the hump, the barrier would be the reference's own height.", "Ideal switching field: at most 182 MV/cm, from the path's steepest slope of the energy against the polarisation, with the whole crystal turning over at once. Real crystals switch at far lower fields, by moving the walls between domains, if they don't break down first.", "The path has a gap at every point that was calculated, and the reference's is 3.56 eV.", "Another reference, in space group C2/m, lies 103 meV per atom above the crystal. Its unrelaxed path's barrier is 827 meV per atom. By that route the polarisation would be 108 μC/cm² along [0.33 0 1], since other atoms end in other places, and so more or less charge is carried across the crystal.", "The search found only far references, which take a large shear, or a shift of over 1.2 Å for some atom or 0.56 Å as a root mean square. A real crystal may well not switch by so long a route.", "A path with a barrier of over 300 meV per atom doesn't show that a field could reverse the crystal."]}, "run_times": {"this_property": ["The learned potential PET-OMat, screening of polarisation-switching paths (8 atoms, 5 paths): 21 s on 4 vCPUs (AMD EPYC).", "r²SCAN relaxation, 4 runs (8 atoms): from 7 s (54 k-points, 4 steps) to 16 s (216 k-points, 4 steps) on 16 vCPUs, summing to 43 s.", "r²SCAN relaxation, 2 runs (8 atoms): 12 s (48 k-points, 4 steps) and 63 s (60 k-points, 22 steps) on 4 vCPUs (Intel Xeon).", "r²SCAN single point with band energies, 6 runs (8 atoms): from 15 s (54 k-points, bands at 10 k-points) to 24 s (54 k-points, bands at 26 k-points) on 4 vCPUs (Intel Xeon), summing to 1.9 min.", "r²SCAN single point with Berry-phase polarisation, 20 runs (8 atoms, 196 k-points): 16 to 59 s each on 4 vCPUs (Intel Xeon), summing to 12 min.", "Together these used 75 vCPU-minutes."]}}